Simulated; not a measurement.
{"formula": "NbMoS4", "space_group": "P-6m2", "property": "magnetic ground state among collinear orders", "method": {"name": "r²SCAN+rVV10", "program": "dft", "known_error": "On metals with no moment on V to Ni or in an f shell in our tests, it told rightly whether a magnet has a net moment or is an antiferromagnet in 4 of 7, gave moments to 7 of 18 that have no magnetic order, and made weak magnets' moments several times too large. Its competing phases and elements may have used any of our builds. Put on one zero, their energies agreed within 0.13 meV per atom in nine of ten, but about one magnetic run in fifty ended in another state."}, "notes": ["The moments are spins alone, and a site's is that within a sphere whose radius is about 0.4 of its atom's shortest bond.", "r²SCAN+rVV10 can give a metal moments that are too large, or that the real one lacks, and can choose the wrong order."], "caution": "Some of these results are doubtful; see the notes after them.", "structure": {"cell": {"a": 3.26, "c": 12.185}, "sites": [["Nb", "1a", 0, 0, 0], ["Mo", "1b", 0, 0, 0.5], ["S", "2h", "1/3", "2/3", 0.13], ["S", "2i", "2/3", "1/3", 0.3748]], "relaxed_in": "r²SCAN+rVV10", "starting_structure": "a calculated one from the Open Quantum Materials Database"}, "values": {"magnetic_order": "antiferromagnetic", "kind_of_order_is_decided_in_this_method": true, "net_moment_μB_per_formula_unit": 0.0, "site_moments_μB": {"Nb": [0.38, -0.38, 0.11, -0.11]}, "list_of_orders": [{"order": "the ground state's order (spins opposed in all of the Nb–Nb pairs at 5.65 Å and none at 12.20 Å)", "energy_meV_per_magnetic_atom": -27}, {"order": "spins opposed in none of the Nb–Nb pairs at 5.65 Å and all at 12.20 Å (0.4 μB on Nb)", "energy_meV_per_magnetic_atom": 0.0}, {"order": "parallel spins (0.4 μB on Nb)", "energy_meV_per_magnetic_atom": 0}, {"order": "no moments", "energy_meV_per_magnetic_atom": 46}]}, "ground_state": {"method": "r²SCAN+rVV10", "program": "dft", "energy_above_hull_meV_per_atom": 20}, "notes_on_the_results": {"notes": ["By their coarse meshes of k-points, the list's energies can be several meV off.", "Another structure of this formula, one from the Materials Project in space group Pm, lies 7 meV per atom below the crystal.", "Spins are parallel out to 3.26 Å, and opposed in all of the Nb–Nb pairs at 5.65 Å and in 2/3 at 6.52 Å. The spins form alternating (100) layers, 5.6 Å apart.", "This is the lowest state found from 11 collinear starts. The list's distances and energies, per magnetic atom, are from rougher runs with fewer k-points, on the structure relaxed from parallel spins. With the two compared states relaxed and with the full k-points, this state lies 24 meV per magnetic atom below parallel spins. The atoms that count as magnetic here are half of the Nb.", "In its magnetic order, a distortion shifts atoms by up to 0.01 Å, which is averaged out in the structure that is given.", "The ground state's bands, in r²SCAN+rVV10, touch or overlap only slightly, and that functional can close a real gap."]}}